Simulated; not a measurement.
{"formula": "InMoO4", "space_group": "P-3m1", "property": "spin–orbit splittings at the band edges", "method": {"name": "r²SCAN with spin–orbit coupling", "program": "dft", "known_error": "In our tests on 11 semiconductors with no atom heavier than tellurium, r²SCAN's split-off energies were typically 5% under the measured ones (in Carrier and Wei, arXiv:cond-mat/0403409), while its gaps are usually too narrow, and its spin splittings have had only one test against measurement (Sakano et al., arXiv:1205.3005)."}, "notes": ["The bands, and so the gap, were made self-consistent with spin–orbit coupling, with no atom moved.", "The crystal has an inversion, which with time reversal keeps every level twofold, so no band's spins are split.", "Coordinates of k are in the reciprocal axes of the conventional cell.", "The remaining notes are on the crystal's structure and ground state.", "In our tests on oxides, the gap in r²SCAN with a U missed measured ones by 0.5 eV on average, and was about as often too wide as too narrow."], "caution": "The crystal's structure or ground state is in some doubt; see the notes after the results.", "values": {"r²SCAN_gap_without_the_coupling_eV": 3.36, "r²SCAN_gap_with_the_coupling_eV": 3.36, "valence_top_at": "A", "conduction_bottom_at": "near k = (0.46, 0, 0.38)", "valence_spin_splitting_meV": 0, "valence_spin_splitting_coefficient_α_eV_Å": 0, "conduction_spin_splitting_meV": 0, "conduction_spin_splitting_coefficient_α_eV_Å": 0}, "structure": {"cell": {"a": 5.861, "c": 7.31}, "sites": [["In", "1a", 0, 0, 0], ["In", "1b", 0, 0, 0.5], ["Mo", "2d", "1/3", "2/3", 0.2462], ["O", "2d", "1/3", "2/3", 1.0111], ["O", "6i", 0.1665, 0.8335, 0.3221]], "relaxed_in": "r²SCAN+U (U = 2.7 eV on Mo)", "starting_structure": "a calculated one from the Open Quantum Materials Database"}, "ground_state": {"method": "r²SCAN+U", "program": "dft", "energy_above_hull_meV_per_atom": 157, "magnetic_order": "none"}, "notes_on_the_results": {"notes": ["Without the coupling, neither edge is a threefold level that lies clear of the other bands, so no split-off energy is given.", "The remaining notes are on the crystal's structure and ground state.", "Another structure of this formula, one from Alexandria in space group Cmmm, lies 149 meV per atom below the crystal."]}, "run_times": {"this_property": ["r²SCAN single point, 2 runs (12 atoms): 5 s (4×4×4 k-mesh) and 8 s (240 k-points) on 4 vCPUs (AMD EPYC).", "r²SCAN single point with band energies, 2 runs (12 atoms, 4×4×4 k-mesh): 9 s (bands at 22 k-points) and 12 s (bands at 40 k-points) on 4 vCPUs (AMD EPYC).", "r²SCAN+SOC single point with band energies (12 atoms, 4×4×4 k-mesh, with a search for the band edges over many further k-points): 14 s on 16 vCPUs (AMD EPYC).", "Together these used 6.0 vCPU-minutes."]}}